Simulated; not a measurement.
{"formula": "SrCu2GeSe4", "space_group": "Ama2", "property": "point defect", "of": {"defect": "Se vacancy", "site": ["Se", "4b", 0.25, 0.3934, 0.2587]}, "method": {"name": "DD-RSH-CAM supercell at one k-point, with the atoms held where r²SCAN left them after a search in PBEsol, and corrected for its size", "program": "VASP 6.6.1, with our DFT code for the band gap and the permittivities, and pydefect 0.10.1 for the correction", "known_error": "Seven anion vacancies' levels were 0.2 eV from measured ones on average."}, "notes": ["The remaining notes are on the crystal's structure and ground state.", "r²SCAN puts Cu's and Ag's filled d levels too high, so such a compound's gap is typically 0.6 to 1.1 eV too narrow, and can close."], "caution": "Some of these results are doubtful; see the notes after them.", "structure": {"cell": {"a": 10.763, "b": 10.816, "c": 6.57}, "sites": [["Sr", "4a", 0, 0, 0], ["Cu", "8c", 0.1301, 0.2189, 0.4054], ["Ge", "4b", 0.25, 0.3536, 0.903], ["Se", "4b", 0.25, 0.0522, 0.2451], ["Se", "4b", 0.25, 0.3934, 0.2587], ["Se", "8c", 0.0765, 0.2471, 0.7589]], "relaxed_in": "r²SCAN", "starting_structure": "a calculated one from the Materials Project"}, "values": {"host_band_gap_eV": 2.23, "stable_charges": [0], "further_charges_may_be_stable": true, "transition_levels": []}, "ground_state": {"method": "r²SCAN", "program": "our DFT code", "energy_above_hull_meV_per_atom": 12, "magnetic_order": "none"}, "notes_on_the_results": {"notes": ["Charges from +2 to 0 were calculated, in a supercell of 48 atoms whose images lie 10.8 Å apart. There, at one mean-value k-point, away from Γ, VASP relaxed seven defect structures with PBEsol, and then, with r²SCAN, the best at each charge that the defect held. A relaxation stops, often at its first step in the second functional, once it is predicted to gain under 4 meV more in the first or 8 meV in the second, and that gain is counted. One that runs out of steps may have up to 50 meV left. The size correction (after Kumagai and Oba) uses a static permittivity of 11.5 to 12.7 by axis. Of three sites it is on the one that is lowest at a charge of +2, by 0.31 and 0.39 eV in PBEsol. Its other charges were started only there, and on another site its levels may differ.", "VASP then ran DD-RSH-CAM on one of the defect's structures and on the perfect cell, with the atoms held. Those are the states that were stable in r²SCAN or might become so, and the hybrid hasn't tested any other charge. The valence-band top is the perfect cell's highest level, moved by r²SCAN's step from its k-point to the true top, and the gap of 2.2 eV is DD-RSH-CAM's by our DFT code. DD-RSH-CAM's share of exact exchange falls from 100% at short range to 12% at long range, which is the inverse of the crystal's electronic permittivity, and is half way between at 0.4 Å. In our tests DD-RSH-CAM gives Cu₂O its measured gap, but makes those of CuCl, CuBr and CuI 0.5 to 0.8 eV too wide.", "The defect seems to be neutral at every Fermi level, with no level found in the gap. No positive state was found to be stable in the gap. No negative state was found to be stable in the gap.", "Counting from the valence-band top, the study from r²SCAN's energies, in HSE06's gap of 1.7 eV, has no level in the gap.", "At a charge of 0, its nearest Ge (at first 2.38 Å away) moves about 0.4 Å inwards, and its 2 nearest Cu (at first 2.48 Å away) move about 0.35 Å outwards.", "No run was made at a negative charge, since the search stops where PBEsol shows no level of the defect's own for more electrons, so such a state isn't ruled out.", "The study in r²SCAN has these doubts, which the hybrid hasn't tested. A separate search, for the crystal's doping limits, found this defect lower, with a formation energy at the valence-band top of 4.34 eV at a charge of −2, though perhaps on another site. So a stable charge or a level may be missing or wrong here."]}, "run_times": {"this_property": ["Our DFT code, r²SCAN DFPT permittivity and Born charges with their ground state (16 atoms, 75 k-points, 320-point k-mesh for the density and further k-points of its own for the field's response): 3.0 min on 16 vCPUs (AMD EPYC).", "Our DFT code, RPA@r²SCAN dielectric matrix at one q-point with its ground state (16 atoms, 3 k-points, 1,595 empty bands, 150 eV screening cutoff): 55 s on 16 vCPUs (AMD EPYC).", "Our DFT code, DD-RSH-CAM single point (16 atoms, 63 k-points): 5.5 min on 16 vCPUs (Intel Xeon).", "Our DFT code, DD-RSH-CAM's screened stand-in single point with band energies (16 atoms, 63 k-points, bands at 3 k-points): 5.1 min on 16 vCPUs (AMD EPYC).", "Our DFT code, r²SCAN single point (16 atoms, 32 k-points): 11 s on 4 vCPUs (Intel Xeon 6975P-C).", "Our DFT code, HSE06 single point with band energies (16 atoms, 63 k-points, bands at 3 k-points): 6.8 min on 16 vCPUs (Intel Xeon).", "Our DFT code, r²SCAN single point with band energies (16 atoms, 63 k-points, bands at 4 k-points): 29 s on 4 vCPUs (Intel Xeon).", "Our DFT code, r²SCAN DFPT Γ-point phonons, permittivity and Born charges with their ground state (16 atoms, 75 k-points, 320-point k-mesh for the density and further k-points of its own for the field's response): 8.2 min on 16 vCPUs (AMD EPYC).", "pydefect, finite-size charge corrections, 5 runs: 2 to 4 s each on 4 vCPUs (Intel Xeon), summing to 13 s.", "Its runs, timed or not, include those on the perfect crystal, and the semilocal search for the defect's structures."]}}